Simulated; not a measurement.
{"property": "XPS core-level shifts at a defect", "host": "4H-SiC", "formula": "SiC", "space_group": "P6_3mc", "defect": "Ga on a site of Si next to O on a site of C", "symbol": "Ga_Si–O_C(-1)", "charge": -1, "series": ["Core-level shifts of O in 4H-SiC", "Core-level shifts of Ga in 4H-SiC", "Core-level shifts of the host's atoms around a guest on a site of Si next to O on a site of C in 4H-SiC"], "method": "Every value is calculated by DFT, and not measured, in the plane-wave PAW program VASP 6.6.1. The cell has 160 sites, on a lattice from r²SCAN in our DFT code, with one mean-value k-point, a cutoff of 410 eV, a finer grid for the density than usual and the PAW files C, Ga_d_GW, O and Si_GW. The start is the lowest state of this charge in an earlier search of many sites, shapes and spins, in r²SCAN and HSE06. Its relaxation is in the meta-GGA r²SCAN, as a closed shell. That state's bonds, charges and core levels are used to choose at most three atoms, within 5.5 Å of the defect. On that structure, r²SCAN, the screened hybrid HSE06 and the GGA PBEsol give each one's binding energy as the difference of two total energies (ΔSCF), without and with a whole core hole. Its electron leaves the cell, the valence electrons relax, and the atoms and the other core electrons are held. The hole has no spin, and there is no spin–orbit coupling. Such an energy holds a constant of the PAW file, so only its shift is given, from a reference in the same supercell. Our own code aligns each cell with the perfect one by its far atoms' core levels, and takes out the potential of a charged defect's images, as Kumagai and Oba's point charges (Phys. Rev. B 89, 195205) in the crystal's calculated static permittivity. Bader charges are from critic2, with the smooth valence density summed in the whole density's basins, so they can differ from all-electron ones. The warm-ups start from neutral atoms' density, which in a charged cell draws a harmless warning from VASP's mixer (BRMIX).", "definitions": "A positive shift is to a higher binding energy. It's that between two peaks of one sample, with one Fermi level, in the limit of few defects. A defect that moves the Fermi level also moves all the peaks together, which isn't counted. A charged defect's own potential is counted, with no screening by free carriers or by a nearby defect of the other sign. The initial-state part is from the Kohn–Sham core level in the ground state, and the screening part is the rest, which is negative where the electrons screen the hole better than at the reference. The final state is the one that an SCF with a closed shell reached, and there are no satellites, widths or intensities. Few atoms lie beside a dilute defect, so a shift doesn't show that its peak could be seen. A small v is a vacancy.", "lab_check": "This method missed its lab check, whose mark was a mean miss of 25%. On 36 shifts of a host's atom with one or two known bonds changed, r²SCAN's mean miss was 0.63 eV, or 56% of the measured shifts' mean size (59% in HSE06 and 52% in PBEsol). Of the 34 that were measured at 0.3 eV or more, it gave 33 the right sign and 1 almost no shift, but it gave the smaller shift of Si–H in silicon the wrong sign. All are lines of O, C, Si, Ge or As, so no metal's line was checked, and none was measured at a lone defect in a bulk crystal. They are of the same bond at a surface, at an interface or in a film, where its strain, screening and charge differ. Our shift was too large in 13 of the 14 where our defect was charged (mostly O–H), and too small in 15 of the 22 where it was neutral. On 6 shifts between two forms of a guest, mostly in heavily doped or implanted samples, r²SCAN's mean miss was 2.55 eV (89%), with every sign right. Most of that miss is from two shifts in SiO₂ between forms of opposite charge, which it made about 2.5 times too large.", "known_error": "In our tests in r²SCAN, a cell about twice as large moved 35 shifts at 16 charged defects by a mean 0.02 eV (1.5% of their mean size) and at most 0.08, and 12 shifts at 6 neutral ones by a mean 0.04 eV (6%) and at most 0.15, at a deep defect in silicon. A cutoff of 600 eV with harder PAW files for the light elements moved 20 shifts by a mean 0.01 eV (0.7%). Like atoms' core levels in the perfect cells differ by up to 0.04 eV, and mostly by under 0.01, so a shift of under 0.1 eV means little. Searching 61 defects again, with three times the random moves, found a lower state at 7 of their 183 stable charges (4%).", "lines": [{"line": "O 1s", "atom": "O1", "which": "the defect's own O", "neighbours_in_r²SCAN": "2 Si at 1.67 to 1.68 Å and 1 Ga at 2.25 Å", "Bader_charge_in_r²SCAN_e": -1.67, "against": "the line of O_C(+2) in the same crystal", "shift_eV": {"r²SCAN": -3.22, "HSE06": -3.25, "PBEsol": -3.0}, "agreement_between_methods": "The three methods agree on the sign. They span 0.25 eV, or 8% of their mean size.", "parts_in_r²SCAN_eV": {"initial_state": -3.73, "screening": 0.51}, "alignment_and_images_included_in_r²SCAN_eV": -1.01, "reference_sites_in_r²SCAN": [{"neighbours": "4 Si at 2.00 to 2.02 Å", "Bader_charge_e": -1.67}]}, {"line": "Ga 2p", "atom": "Ga2", "which": "the defect's own Ga", "neighbours_in_r²SCAN": "3 C at 1.98 to 2.08 Å and 1 O at 2.25 Å", "Bader_charge_in_r²SCAN_e": 1.17, "against": "the line of Ga_Si(-1) in the same crystal", "shift_eV": {"r²SCAN": 0.1, "HSE06": 0.13, "PBEsol": 0.12}, "agreement_between_methods": "The three methods don't settle the sign, as at least one is within 0.1 eV of zero. They span 0.03 eV, or 26% of their mean size.", "parts_in_r²SCAN_eV": {"initial_state": 0.27, "screening": -0.17}, "alignment_and_images_included_in_r²SCAN_eV": 0.01, "reference_sites_in_r²SCAN": [{"neighbours": "4 C at 2.00 to 2.01 Å", "Bader_charge_e": 1.25}]}, {"line": "C 1s", "atom": "C5", "which": "the C whose bonds the defect changes most, or one of several such, which is on or near a site of its own, 2.0 Å from the nearest part of the defect", "neighbours_in_r²SCAN": "3 Si at 1.84 to 1.85 Å and 1 Ga at 1.98 Å", "Bader_charge_in_r²SCAN_e": -2.55, "against": "the line of C on the same kind of site in the perfect crystal", "shift_eV": {"r²SCAN": -0.92, "HSE06": -0.93, "PBEsol": -0.83}, "shift_from_the_mean_line_of_all_its_sites_eV": {"r²SCAN": -0.89, "HSE06": -0.91, "PBEsol": -0.81}, "agreement_between_methods": "The three methods agree on the sign. They span 0.10 eV, or 11% of their mean size.", "parts_in_r²SCAN_eV": {"initial_state": -0.77, "screening": -0.15}, "alignment_and_images_included_in_r²SCAN_eV": -0.33, "reference_sites_in_r²SCAN": [{"share": 0.5, "neighbours": "4 Si at 1.88 to 1.90 Å", "Bader_charge_e": -2.77, "shift_from_the_mean_eV": -0.03}, {"is_this_atom's": true, "share": 0.5, "neighbours": "4 Si at 1.89 Å", "Bader_charge_e": -2.77, "shift_from_the_mean_eV": 0.03}]}], "structure_in_r²SCAN": {"shape": "One O lies 0.72 Å from a 4-fold site of C, with 2 Si at 1.67 to 1.68 Å and 1 Ga at 2.25 Å. One Ga lies on a 4-fold site of Si, with 3 C at 1.98 to 2.08 Å and 1 O at 2.25 Å. Those two atoms are 2.25 Å apart. The site of C that holds O is of kind 2 of 2, which has 4 Si at 1.89 Å in the perfect crystal. The site of Si that holds Ga is of kind 2 of 2, which has 4 C at 1.89 to 1.90 Å in the perfect crystal.", "largest_force_eV_per_Å": 0.03, "triplet_above_the_closed_shell_at_this_structure_and_k_point_eV": 1.29, "nearest_and_most_shifted_atoms": {"columns": "atom, x, y and z (Å from the defect's middle), Bader charge (e), and initial-state shift (eV; C 1s, Ga 2p, O 1s and Si 2p) from its own site in the perfect crystal, or for one of the defect's own atoms from its reference", "rows": ["O1 -0.343 0.916 -0.552 -1.67 -3.73", "Ga2 0.344 -0.915 0.552 +1.17 +0.27", "Si3 0.100 0.788 -2.160 +2.89 +0.15", "Si4 -1.455 1.690 0.434 +2.87 +0.17", "C5 1.870 -1.955 -0.171 -2.55 -0.77", "C6 0.232 -1.019 2.535 -2.55 -0.77", "C7 -1.353 -1.883 -0.154 -2.55 -0.68", "Si8 1.833 1.503 0.619 +1.87 -1.00", "C9 -1.383 -0.156 -2.720 -2.79 -0.46", "C10 -2.950 0.755 -0.139 -2.79 -0.43", "C11 0.196 2.556 -2.688 -2.79 -0.31", "C12 -1.350 3.442 -0.138 -2.80 -0.32", "Si13 -2.895 0.744 -2.034 +2.77 -0.24", "Si14 0.249 0.750 3.036 +2.77 -0.47", "Si15 3.335 -1.046 0.494 +2.78 -0.54", "Si16 1.761 -1.909 3.045 +2.78 -0.47", "Si17 1.772 -3.672 0.496 +2.77 -0.48", "C18 3.386 0.731 -0.120 -2.80 -0.50", "C19 1.814 1.655 2.496 -2.80 -0.52"]}, "references": {"Ga_Si(-1)": "One Ga lies on a 4-fold site of Si, with 4 C at 2.00 to 2.01 Å. The site of Si that holds Ga is of kind 2 of 2, which has 4 C at 1.89 to 1.90 Å in the perfect crystal.", "O_C(+2)": "One O lies on a 4-fold site of C, with 4 Si at 2.00 to 2.02 Å. The site of C that holds O is of kind 1 of 2, which has 4 Si at 1.88 to 1.90 Å in the perfect crystal."}, "primitive_cell_Å": ["3.0779 0.0000 0.0000", "-1.5390 2.6655 0.0000", "0.0000 0.0000 10.0772"], "supercell_matrix": [[0, 4, 0], [2, -1, -1], [-5, -2, 0]], "nearest_image_Å": 12.3}, "run_times": ["r²SCAN relaxation in VASP, with core levels and a triplet's single point, 3 runs (160 atoms): 367 to 659 s each on 16 vCPUs (AMD EPYC).", "r²SCAN relaxation of the perfect cell in VASP, with core levels (160 atoms): 178 s on 16 vCPUs (AMD EPYC).", "r²SCAN single point in VASP, and its Bader charges in critic2, 4 runs (160 atoms): 277 to 429 s each on 16 vCPUs (AMD EPYC).", "r²SCAN single points without a core hole and with each, in VASP, from a semilocal warm-up, 4 runs (160 atoms): 241 to 2,120 s each on 16 vCPUs (AMD EPYC, Intel Xeon).", "HSE06 single point without a core hole, in VASP, from a semilocal warm-up, 4 runs (160 atoms): 517 to 788 s each on 16 vCPUs (AMD EPYC, Intel Xeon).", "HSE06 single point with a core hole, in VASP, from a semilocal warm-up, 7 runs (160 atoms): 405 to 762 s each on 16 vCPUs (AMD EPYC, Intel Xeon).", "PBEsol single points without a core hole and with each, in VASP, from a semilocal warm-up, 4 runs (160 atoms): 139 to 404 s each on 16 vCPUs (AMD EPYC, Intel Xeon).", "PBEsol single point without a core hole, in VASP, from a semilocal warm-up (160 atoms): 79 s on 16 vCPUs (AMD EPYC)."]}